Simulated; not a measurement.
{"series": "Ions by the loss of Cl from MnOₙCl, in the gas", "what_changes": "the number of O ligands, n", "about": "These values are gathered from the members' own records, and the series may have further members that aren't given here. A pair of members is compared in the methods that have both. The methods disagree on it if two put it in opposite orders, each by more than any stated margin, and it's otherwise too close to tell if one is within that margin. Signs are counted likewise. A percentage is null where the mean size is within the margin. Agreement between methods doesn't show that they're right.", "quantities": [{"quantity": "the threshold at 0 K of dissociative attachment, with the electron on what is lost, in eV", "methods_and_checks": ["A threshold is the least energy that an electron has to bring for the parts at rest, with no barrier or resonance calculated, and a negative one means that the step gives out energy. Single points in PySCF, in a triple-zeta basis with diffuse functions (quadruple zeta for CCSD(T)), on ωB97X-D3(BJ) structures, with a shared spin–orbit shift and, unless the value is vertical, zero-point energy. A member may never have been made. Each ion has the lowest form that any start reached. Other isomers weren't searched for, and may lie lower. Thresholds of attachment aren't checked against measurements."], "members": [{"member": "e⁻ + MnCl → Mn + Cl⁻", "ωB97M-V": -0.26, "PBE0-D3(BJ)": 0.23, "r²SCAN-D4": 0.52, "B2GP-PLYP-D3(BJ)": -0.1, "CCSD(T)": -0.06}, {"member": "e⁻ + MnOCl → MnO + Cl⁻", "note": "In ωB97M-V, MnOCl is a mixture of spins (⟨S²⟩ is 6.78, against 6.00 for a pure quintet), and no energy is corrected for that.", "ωB97M-V": 0.29, "PBE0-D3(BJ)": 0.2, "r²SCAN-D4": -0.05, "B2GP-PLYP-D3(BJ)": 0.46, "CCSD(T)": 0.19}, {"member": "e⁻ + MnO2Cl → MnO2 + Cl⁻", "note": "The methods disagree on the spin of MnO2Cl: the singlet is lower in B2GP-PLYP-D3(BJ), by up to 0.93 eV. The relaxed MnO2Cl is taken as the triplet in every method. ωB97M-V is 0.38 eV from CCSD(T) for this value, so the main value is unsure. Its own record has more doubts.", "ωB97M-V": -0.47, "PBE0-D3(BJ)": -0.36, "r²SCAN-D4": -0.03, "B2GP-PLYP-D3(BJ)": 0.14, "CCSD(T)": -0.09}, {"member": "e⁻ + MnO3Cl → MnO3 + Cl⁻", "note": "ωB97M-V is 1.00 eV from CCSD(T) for this value, so the main value is unsure. CCSD(T) is unsure, since its triples move it by 1.35 eV for this value. Its own record has more doubts.", "ωB97M-V": -1.47, "PBE0-D3(BJ)": -1.22, "r²SCAN-D4": -0.67, "B2GP-PLYP-D3(BJ)": 0.29, "CCSD(T)": -0.46}], "agreement": {"margin": 0.05, "all methods": {"on_each_member's_sign": {"agree": 0, "disagree": 3, "too_close_to_tell": 1}, "on_each_pair's_order": {"agree": 1, "disagree": 4, "too_close_to_tell": 1}}, "PBE0-D3(BJ) against ωB97M-V": {"on_each_member's_sign": {"agree": 3, "disagree": 1}, "on_each_pair's_order": {"agree": 5, "disagree": 0, "too_close_to_tell": 1}, "mean_difference": 0.19, "mean_absolute_difference_as_percent_of_the_mean_size": 37.8, "mean_absolute_difference_in_changes_between_members_as_percent_of_their_mean_size": 34.2}, "r²SCAN-D4 against ωB97M-V": {"on_each_member's_sign": {"agree": 1, "disagree": 1, "too_close_to_tell": 2}, "on_each_pair's_order": {"agree": 4, "disagree": 1, "too_close_to_tell": 1}, "mean_difference": 0.42, "mean_absolute_difference_as_percent_of_the_mean_size": 94.8, "mean_absolute_difference_in_changes_between_members_as_percent_of_their_mean_size": 68.5}, "B2GP-PLYP-D3(BJ) against ωB97M-V": {"on_each_member's_sign": {"agree": 2, "disagree": 2}, "on_each_pair's_order": {"agree": 3, "disagree": 3}, "mean_difference": 0.675, "mean_absolute_difference_as_percent_of_the_mean_size": 108.4, "mean_absolute_difference_in_changes_between_members_as_percent_of_their_mean_size": 95.4}, "CCSD(T) against ωB97M-V": {"on_each_member's_sign": {"agree": 4, "disagree": 0}, "on_each_pair's_order": {"agree": 5, "disagree": 0, "too_close_to_tell": 1}, "mean_difference": 0.372, "mean_absolute_difference_as_percent_of_the_mean_size": 67.9, "mean_absolute_difference_in_changes_between_members_as_percent_of_their_mean_size": 63.9}}}, {"quantity": "the threshold at 0 K of dissociative ionisation, in eV", "methods_and_checks": ["A threshold is the least energy that an electron has to bring for the parts at rest, with no barrier or resonance calculated, and a negative one means that the step gives out energy. Single points in PySCF, in a triple-zeta basis with diffuse functions (quadruple zeta for CCSD(T)), on ωB97X-D3(BJ) structures, with a shared spin–orbit shift and, unless the value is vertical, zero-point energy. A member may never have been made. Each ion has the lowest form that any start reached. Other isomers weren't searched for, and may lie lower. The check that follows covers only the members that are marked as within it. On 16 measured thresholds of dissociative ionisation (of halomethanes, three hydrides and three carbonyls), ωB97M-V is off by a mean of 0.25 eV (2.1%), which passes the limit of 3% that was set beforehand, as do its trends."], "members": [{"member": "e⁻ + MnCl → Mn⁺ + Cl + 2 e⁻", "ωB97M-V": 10.89, "PBE0-D3(BJ)": 10.87, "r²SCAN-D4": 11.05, "B2GP-PLYP-D3(BJ)": 10.77, "CCSD(T)": 10.87}, {"member": "e⁻ + MnOCl → MnO⁺ + Cl + 2 e⁻", "note": "In ωB97M-V, MnOCl is a mixture of spins (⟨S²⟩ is 6.78, against 6.00 for a pure quintet), and no energy is corrected for that. In ωB97M-V, MnO⁺ is a mixture of spins (⟨S²⟩ is 6.81, against 6.00 for a pure quintet), and no energy is corrected for that.", "ωB97M-V": 12.36, "PBE0-D3(BJ)": 12.35, "r²SCAN-D4": 12.49, "B2GP-PLYP-D3(BJ)": 12.29, "CCSD(T)": 12.38}, {"member": "e⁻ + MnO2Cl → MnO2⁺ + Cl + 2 e⁻", "note": "The methods disagree on the spin of MnO2Cl: the singlet is lower in B2GP-PLYP-D3(BJ), by up to 0.93 eV. The relaxed MnO2Cl is taken as the triplet in every method. The methods disagree on the spin of MnO2⁺: the singlet is lower in B2GP-PLYP-D3(BJ), by up to 2.97 eV. The relaxed MnO2⁺ is taken as the triplet in every method. Its own record has more doubts.", "ωB97M-V": 13.41, "PBE0-D3(BJ)": 13.47, "r²SCAN-D4": 13.63, "CCSD(T)": 13.45}, {"member": "e⁻ + MnO3Cl → MnO3⁺ (rearranged) + Cl + 2 e⁻", "note": "MnO3⁺ has 1 new O–O contact at a bonding distance (1.25 Å). So this value isn't comparable with an intact ion's. ωB97M-V is 2.26 eV from CCSD(T) for this value, so the main value is unsure. CCSD(T) is unsure, since its triples move it by 3.23 eV for this value. Its own record has more doubts.", "ωB97M-V": 12.28, "PBE0-D3(BJ)": 12.47, "r²SCAN-D4": 14.19, "B2GP-PLYP-D3(BJ)": 17.81, "CCSD(T)": 14.53}]}, {"quantity": "the threshold at 0 K of dissociative attachment, with the electron on what remains, in eV", "methods_and_checks": ["A threshold is the least energy that an electron has to bring for the parts at rest, with no barrier or resonance calculated, and a negative one means that the step gives out energy. Single points in PySCF, in a triple-zeta basis with diffuse functions (quadruple zeta for CCSD(T)), on ωB97X-D3(BJ) structures, with a shared spin–orbit shift and, unless the value is vertical, zero-point energy. A member may never have been made. Each ion has the lowest form that any start reached. Other isomers weren't searched for, and may lie lower. Thresholds of attachment aren't checked against measurements."], "members": [{"member": "e⁻ + MnOCl → MnO⁻ + Cl", "note": "In ωB97M-V, MnOCl is a mixture of spins (⟨S²⟩ is 6.78, against 6.00 for a pure quintet), and no energy is corrected for that. In the reference determinant of CCSD(T), MnO⁻ is a mixture of spins (⟨S²⟩ is 6.64, against 6.00 for a pure quintet), which makes CCSD(T) and B2GP-PLYP-D3(BJ) less sure.", "ωB97M-V": 2.39, "PBE0-D3(BJ)": 2.55, "r²SCAN-D4": 2.44, "B2GP-PLYP-D3(BJ)": 2.4, "CCSD(T)": 2.35}, {"member": "e⁻ + MnO2Cl → MnO2⁻ + Cl", "note": "The methods disagree on the spin of MnO2Cl: the singlet is lower in B2GP-PLYP-D3(BJ), by up to 0.93 eV. The relaxed MnO2Cl is taken as the triplet in every method. ωB97M-V is 0.60 eV from CCSD(T) for this value, so the main value is unsure. Its own record has more doubts.", "ωB97M-V": 0.58, "PBE0-D3(BJ)": 0.73, "r²SCAN-D4": 1.39, "B2GP-PLYP-D3(BJ)": 1.22, "CCSD(T)": 1.18}, {"member": "e⁻ + MnO3Cl → MnO3⁻ + Cl", "note": "ωB97M-V is 0.90 eV from CCSD(T) for this value, so the main value is unsure. CCSD(T) is unsure, since its triples move it by 1.06 eV for this value. Its own record has more doubts.", "ωB97M-V": -1.69, "PBE0-D3(BJ)": -1.16, "r²SCAN-D4": -0.32, "B2GP-PLYP-D3(BJ)": 1.0, "CCSD(T)": -0.79}], "agreement": {"margin": 0.05, "all methods": {"on_each_member's_sign": {"agree": 2, "disagree": 1}, "on_each_pair's_order": {"agree": 3, "disagree": 0}}, "PBE0-D3(BJ) against ωB97M-V": {"on_each_member's_sign": {"agree": 3, "disagree": 0}, "on_each_pair's_order": {"agree": 3, "disagree": 0}, "mean_difference": 0.28, "mean_absolute_difference_as_percent_of_the_mean_size": 18.0, "mean_absolute_difference_in_changes_between_members_as_percent_of_their_mean_size": 9.3}, "r²SCAN-D4 against ωB97M-V": {"on_each_member's_sign": {"agree": 3, "disagree": 0}, "on_each_pair's_order": {"agree": 3, "disagree": 0}, "mean_difference": 0.743, "mean_absolute_difference_as_percent_of_the_mean_size": 47.9, "mean_absolute_difference_in_changes_between_members_as_percent_of_their_mean_size": 32.4}, "B2GP-PLYP-D3(BJ) against ωB97M-V": {"on_each_member's_sign": {"agree": 2, "disagree": 1}, "on_each_pair's_order": {"agree": 3, "disagree": 0}, "mean_difference": 1.11, "mean_absolute_difference_as_percent_of_the_mean_size": 71.7, "mean_absolute_difference_in_changes_between_members_as_percent_of_their_mean_size": 65.7}, "CCSD(T) against ωB97M-V": {"on_each_member's_sign": {"agree": 3, "disagree": 0}, "on_each_pair's_order": {"agree": 3, "disagree": 0}, "mean_difference": 0.487, "mean_absolute_difference_as_percent_of_the_mean_size": 33.0, "mean_absolute_difference_in_changes_between_members_as_percent_of_their_mean_size": 23.0}}}]}